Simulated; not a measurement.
{"formula": "Zr3PdCu2Al3", "space_group": "P-62m", "property": "electric field gradients and quadrupole couplings", "method": {"name": "r²SCAN", "program": "our DFT code", "known_error": "In our tests on 74 crystals, 83 quadrupole couplings of various elements lay typically 10% from the measured ones, and within 25% four times in five, though small ones can be far off."}, "notes": ["The gradients are for atoms at rest. Vzz is the tensor's principal value of largest size. A coupling is the size of eQVzz/h, for the isotope's tabulated quadrupole moment Q (Stone, IAEA, INDC(NDS)-0833, 2021).", "The gradient at Pd is what is left of large parts that cancel. In our repeats of gradients over 0.3 × 10²¹ V/m² that passed our other checks, our DFT code's and VASP's sizes differed by over a quarter at 3 of 36 sites of Pd and 12 of 55 of Pt."], "caution": "Some of these results are doubtful; see the notes after them.", "structure": {"cell": {"a": 6.586, "c": 4.049}, "sites": [["Zr", "3f", 0.422, 0, 0], ["Pd", "1a", 0, 0, 0], ["Cu", "2d", "1/3", "2/3", 0.5], ["Al", "3g", 0.7505, 0, 0.5]], "relaxed_in": "r²SCAN", "starting_structure": "a calculated one from the Open Quantum Materials Database"}, "values": {"sites": {"Zr": {"Vzz_1e21_V_per_m2": -6.86, "asymmetry": 0.45, "isotope": "91Zr", "quadrupole_coupling_size_MHz": 29.2, "highest_NQR_line_MHz": 8.44}, "Pd": {"Vzz_1e21_V_per_m2": -5.15, "asymmetry": 0.0, "isotope": "105Pd", "quadrupole_coupling_size_MHz": 82.2, "highest_NQR_line_MHz": 24.6}, "Cu": {"Vzz_1e21_V_per_m2": -3.0, "asymmetry": 0.0, "Vzz_axis": "along c", "isotope": "63Cu", "quadrupole_coupling_size_MHz": 16.0, "highest_NQR_line_MHz": 7.98}, "Al": {"Vzz_1e21_V_per_m2": 0.68, "asymmetry": 0.74, "isotope": "27Al", "quadrupole_coupling_size_MHz": 2.43, "highest_NQR_line_MHz": 0.671}}}, "ground_state": {"method": "r²SCAN", "program": "our DFT code", "energy_above_hull_meV_per_atom": 0, "magnetic_order": "none"}, "notes_on_the_results": {"notes": ["By Löwdin's projections, Cu's d orbitals hold 9.62 electrons, and dxy + dx²−y² − (dxz + dyz)/2 − dz² is 0.00, with z along the axis of Vzz. These counts move charge from anions to cations, so they compare only between sites with like neighbours, and to about 0.03 electron. A positive imbalance makes Vzz more positive, but uneven p orbitals, which aren't counted, often outweigh it.", "At Zr, Pd and Al, a coarser mesh of k-points may change the gradient by up to a quarter, or by 0.04 × 10²¹ V/m² where it is small."]}, "run_times": {"this_property": ["Our DFT code, r²SCAN single point with electric field gradients (9 atoms, 3,380 k-points): 17 s on 16 vCPUs (AMD EPYC).", "Our DFT code, r²SCAN single point with electric field gradients (9 atoms, 1,600 k-points): 40 s on 4 vCPUs (AMD EPYC).", "Our DFT code, r²SCAN single point (9 atoms, 768 k-points): 33 s on 4 vCPUs (AMD EPYC).", "Together these used 9.4 vCPU-minutes."]}}